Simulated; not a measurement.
{"title": "Selective deposition: binding and first reactions of EtI [iodoethane] on bare Cu(111)", "notation": "A star marks what is bound to the surface.", "series": [{"series": "Selective deposition: EtI [iodoethane] on each surface", "what_changes": "the surface"}, {"series": "Selective deposition: each inhibitor on bare Cu(111)", "what_changes": "the inhibitor"}], "method": {"slab": "The slab was cut from the bulk crystal, with 4 atomic layers. The lowest 2 are held at the bulk's places. For this record DFT relaxed all but the 32 held atoms of the slab's 64 (Cu₆₄), in a periodic cell of 10.07 by 10.07 Å at 120° (0.88 nm²) that is 25 Å high.", "dft": "Plane-wave PAW DFT, with a cutoff of 510 eV (around which the plane waves fade out), a 4×4 mesh of k-points shifted from Γ by 0.5 and 0.5 of a step, Gaussian smearing of 0.2 eV and a dipole correction. Each gas is one molecule in a box, at the same cutoff. Structures were converged on r²SCAN+rVV10's own forces, to 0.03 eV/Å unless a doubt says otherwise, by our optimiser, in which a learned potential only chooses the next point. Each energy is then a single point with a search for lower electronic states, magnetic ones included. The values in optB88-vdW, rev-vdW-DF2 and RPBE are such single points on r²SCAN+rVV10's structures, and not those methods' own minima or saddles. RPBE has no dispersion term, so can put a state that dispersion binds, as it does a large adsorbed molecule, far too high.", "search_for_poses": "Poses of the whole molecule were proposed by the learned potential PET-MAD-S 1.6.0 and another learned potential, from 240 starts and by brief heating. DFT relaxed 6 of the lowest. The bound state is the lowest that stayed whole, of those and of the reactions' own starts, and a lower one may exist.", "search_for_reactions": "The sorts of reaction were chosen by rule, from the molecule's groups and the face's sites. Each was searched with the potential PET-MAD (PET-MAD-S 1.6, learned from r²SCAN without spin), with D3(BJ) added, from many docked starts at a few sites of each kind and from the lowest poses, by climbing from half-made bonds and by driving them. DFT followed the likeliest paths of the likeliest sorts, going by their tops and by how firmly their products are held. A product is its own path's, and a lower one may lie at another site. A saddle has a negative curvature in DFT, and was followed down on both sides. No barrier was searched for between the gas, the bound state and a path's own start. A lower path, or another reaction altogether, may exist.", "warnings": "The optimiser's points go through the program's interface for dynamics, which can warn of a trajectory's energy whenever the search jumps to an unrelated structure. A real change of electronic state at a given structure shows against its single point, and is then listed as a doubt.", "states": "All of these are r²SCAN+rVV10's, unless a key names another method. An atom's number is its place in the cell, and a bonded neighbour is any atom within about 1.3 times the sum of the covalent radii, which at a saddle can be a mere contact. Energies count from the surface before the step, with any arriving gas far away. An imaginary wavenumber is from DFT's curvature along a direction that the optimiser's model gave, so its size is a lower limit. Atoms' moments are Hirshfeld's. Where a molecule has no bound empty level, its LUMO is a state of its box. A d band's centre is taken from 10 eV below the Fermi level to 5 eV above. The dipole is the whole cell's, and is positive where its positive end is on top. Lists of vibrations hold the other atoms still, and so can give a smaller imaginary one. Positions are those of the molecule and the atoms that hold it, with the vacuum along +z."}, "known_errors": ["This method's transition states missed our check against measurements: r²SCAN+rVV10 put 18 of 19, mostly of small molecules on silicon and metals, lower against the gas than experiments do, and was off by 0.38 eV on average (76% of their mean size, or 3.7 decades in a rate at 250 °C), and rev-vdW-DF2 by 0.30 eV (59%). A second check judged r²SCAN+rVV10's mean errors by pass marks that we fixed beforehand. Its measurements are mostly of small molecules, and its desorptions mostly of weakly bound ones, near 200 K. The 55 free-energy barriers to desorption from metals were 22% off, mostly too high, which passes, but is no better than guessing one value for all (rev-vdW-DF2 was 30% off, mostly too low, and misses). Without Au and Ag r²SCAN+rVV10's error is 32%, which would miss. The 31 on bare oxides and graphite were 18% off, which passes (rev-vdW-DF2 was 29% off, and misses). The 20 prefactors of desorption were 1.5 decades off, mostly too high, which only just passes, but is no better than guessing one value for all. The 16 free-energy barriers to a first reaction on metals were 26% off, mostly too low, which misses (rev-vdW-DF2 was 26% off, mostly too low, and misses). The 14 free-energy barriers to a layer's decomposition on metals were 51% off, mostly too high, which misses, and is no better than guessing one value for all (rev-vdW-DF2 was 50% off, and misses). The worst was four times too high, in a perfect layer that left its fragments no free site, and 3 more layers gave no value. The 10 chances that a precursor reacts at a collision were 4.2 decades off, too high in 8, which misses, and is no better than guessing one value for all (rev-vdW-DF2 was 4.0 decades off, too high in 8, and misses). About half of those references are our estimates from the dose that saturates a face, whereas the calculation is for its best site. The 12 chances that H₂ or CH₄ reacts at a collision with a metal were 1.6 decades off, too high in 12, which passes (rev-vdW-DF2 was 1.0 decades off, too high in 10, and passes). The 43 full layers' densities were 27% off, which misses. On metals the outcome was right for 42 of 43 molecules that react on heating, and 18 of 27 that leave whole, which misses. Another 5 of its slowest cases hadn't ended. No rate was checked for a precursor of Mo, Ru or Hf, on a native oxide, or for any precursor on a layer.", "In r²SCAN+rVV10, 39 bound states moved by 0.02 eV on average (1% of the binding), and by 0.2 eV at most. The tops of 34 fastest reactions moved by 0.11 eV (11% of the barrier): four were lower by 0.1 to 0.5 eV, and three were higher, the worst by 0.8 and 1.2 eV. Once a slower reaction's top fell by 0.5 eV, which made it the fastest. Both searches share their potentials and their rules for sites, so they can miss the same path.", "Outside the rates, energies are electronic ones, extrapolated to no smearing, with no zero-point, thermal or entropy terms and no spin–orbit coupling. They hold for this slab and coverage, and the slab's size wasn't varied for this case.", "The face is one ideal slab, without steps, defects or impurities other than any that its description names, and it carries one such molecule in each cell.", "These are calculated steps on ideal slabs, and no forecast of whether or where a film grows, even where the methods agree. A rule that we built on such steps called 22 of 50 published cases of selective deposition rightly (44%), where always saying “no selectivity” gets 25."], "binding": {"value": {"quantity": "adsorption energy, which is negative where it binds. With its sign turned it's the barrier to desorption, if none lies in the way of adsorption", "eV": {"r²SCAN+rVV10": -0.87, "optB88-vdW": -0.7, "rev-vdW-DF2": -0.66, "RPBE": 0.19}, "agreement": "The slab's 3 methods with dispersion agree on the sign, and span 0.21 eV, or 24% of r²SCAN+rVV10's value. RPBE, without dispersion, has the opposite sign to r²SCAN+rVV10."}, "relaxed_poses_above_the_lowest_in_r²SCAN+rVV10_eV": "0.00, 0.00, 0.01, 0.03, 0.03, 0.09. These are the relaxations' own energies, before any search for a lower magnetic state.", "held_by": "2 bonds between its I and the face's Cu", "shortest_distances_Å": {"its I to the face's Cu": 2.72}, "states": {"the surface alone": {"bonded_neighbours_Å": {"Cu60": "9 Cu at 2.50 to 2.52", "Cu64": "9 Cu at 2.50 to 2.52"}, "bader_charges_e": {"Cu60": -0.03, "Cu64": -0.03}, "work_function_eV": 4.93, "d_band_centres_from_the_fermi_level_eV": {"Cu60": -2.64, "Cu64": -2.64}, "dipole_e_Å": 0.0}, "the free molecule": {"bonded_neighbours_Å": {"I67": "C66 2.17"}, "bader_charges_e": {"I67": -0.05}, "homo_lumo_gap_eV": {"r²SCAN+rVV10": 4.81}}, "the bound molecule": {"bonded_neighbours_Å": {"Cu60": "9 Cu at 2.51 to 2.56, I67 2.79", "Cu64": "9 Cu at 2.51 to 2.56, I67 2.72", "I67": "C66 2.22, Cu64 2.72, Cu60 2.79"}, "bader_charges_e": {"Cu60": 0.03, "Cu64": 0.04, "I67": 0.03, "sum over the atoms from the gas": 0.09}, "work_function_eV": 3.76, "dipole_e_Å": 0.58}}, "vibrations": {"method": "r²SCAN+rVV10, harmonic, with imaginary wavenumbers written as negative", "moving_atoms": "C2H5I", "zero_point_energy_less_the_reactants_eV": -0.01, "wavenumbers_per_cm": [3135, 3099, 3050, 3035, 2985, 1471, 1462, 1447, 1391, 1238, 1188, 1060, 964, 948, 734, 424, 253, 236, 94, 69, 66, 31, 22, 17]}, "positions_Å": "Cu60 -3.80 3.64 12.18; Cu64 -1.25 3.64 12.19; C65 -0.67 5.71 15.72; C66 -2.13 5.44 15.53; I67 -2.47 3.44 14.62; H68 -0.54 6.72 16.12; H69 -0.13 5.66 14.77; H70 -0.21 5.00 16.42; H71 -2.61 6.10 14.81; H72 -2.71 5.39 16.45"}, "reactions": [{"sort": "scission of its C–I bond", "equation": "EtI → I* + C₂H₅*", "reacting_bonds": {"where_the_path's_search_began": "over one Cu atom", "bonds_to_break": ["C66–I67"], "pairs_that_the_search_drew_together": ["C66–Cu60", "I67–Cu60"]}, "outcome": "One saddle was found on the path.", "values": [{"quantity": "barrier, from the bound molecule to the highest saddle", "eV": {"r²SCAN+rVV10": 0.26, "optB88-vdW": 0.33, "rev-vdW-DF2": 0.34, "RPBE": 0.33}, "agreement": "The slab's 3 methods with dispersion span 0.08 eV, or 31% of r²SCAN+rVV10's value."}, {"quantity": "energy of the highest saddle, from the reactants apart", "eV": {"r²SCAN+rVV10": -0.61, "optB88-vdW": -0.37, "rev-vdW-DF2": -0.32, "RPBE": 0.52}, "agreement": "The slab's 3 methods with dispersion agree on the sign, and span 0.29 eV, or 48% of r²SCAN+rVV10's value. RPBE, without dispersion, has the opposite sign to r²SCAN+rVV10."}, {"quantity": "reaction energy with all the products on the surface, from the reactants apart", "eV": {"r²SCAN+rVV10": -1.85, "optB88-vdW": -1.28, "rev-vdW-DF2": -1.29, "RPBE": -0.14}, "agreement": "The slab's 3 methods with dispersion agree on the sign, and span 0.57 eV, or 31% of r²SCAN+rVV10's value. RPBE, without dispersion, has the same sign as r²SCAN+rVV10."}], "states": [{"state": "the path's start", "is": "a minimum", "energy_eV": -0.85, "lengths_Å": {"C66–I67": 2.22, "C66–Cu60": 3.44, "I67–Cu60": 3.46}, "bonded_neighbours_Å": {"Cu60": "9 Cu at 2.47 to 2.56", "C66": "H72 1.09, H71 1.09, C65 1.50, I67 2.22", "I67": "C66 2.22, Cu56 2.73, Cu57 2.80"}, "bader_charges_e": {"Cu60": -0.03, "C66": -0.13, "I67": 0.04, "sum over the atoms from the gas": 0.09}, "work_function_eV": 3.76, "dipole_e_Å": 0.57, "other_bonds_since_the_reactants": "Cu56–I67 and Cu57–I67 formed"}, {"state": "the saddle", "is": "a saddle", "energy_eV": -0.61, "lengths_Å": {"C66–I67": 2.71, "C66–Cu60": 3.91, "I67–Cu60": 3.63}, "imaginary_wavenumber_per_cm": 169, "bonded_neighbours_Å": {"Cu60": "9 Cu at 2.48 to 2.55", "C66": "H72 1.08, H71 1.08, C65 1.48", "I67": "Cu56 2.64, Cu57 2.67, Cu53 2.76"}, "bader_charges_e": {"Cu60": -0.01, "C66": -0.07, "I67": -0.2, "sum over the atoms from the gas": -0.13}, "moments_muB": {"cell": 0.58, "Cu60": 0.0, "C66": 0.42, "I67": 0.0}, "work_function_eV": 4.07, "dipole_e_Å": 0.42, "other_bonds_since_the_reactants": "Cu53–I67, Cu56–I67 and Cu57–I67 formed"}, {"state": "the path's end", "is": "a minimum", "energy_eV": -1.85, "lengths_Å": {"C66–I67": 4.0, "C66–Cu60": 2.32, "I67–Cu60": 3.71}, "bonded_neighbours_Å": {"Cu60": "C66 2.32, 9 Cu at 2.47 to 2.57", "C66": "H72 1.10, H71 1.11, C65 1.54, Cu55 2.22, Cu59 2.22, Cu60 2.32", "I67": "Cu53 2.65, Cu57 2.67, Cu56 2.68"}, "bader_charges_e": {"Cu60": 0.12, "C66": -0.34, "I67": -0.33, "sum over the atoms from the gas": -0.65}, "work_function_eV": 4.39, "dipole_e_Å": 0.27, "other_bonds_since_the_reactants": "Cu53–I67, Cu55–C66, Cu56–I67, Cu57–I67 and Cu59–C66 formed"}], "vibrations_at_its_top": {"method": "r²SCAN+rVV10, harmonic, with imaginary wavenumbers written as negative", "moving_atoms": "C2H5I", "zero_point_energy_less_the_reactants_eV": -0.1, "wavenumbers_per_cm": [3210, 3109, 3093, 2977, 2903, 1464, 1446, 1439, 1366, 1201, 1074, 982, 815, 790, 552, 185, 151, 104, 66, 43, 35, 19, 12, -170]}, "positions_Å": {"the saddle": "Cu53 2.47 5.84 12.16; Cu56 3.76 3.60 12.17; Cu57 5.06 5.84 12.17; Cu60 6.31 3.63 12.11; C65 5.09 2.04 15.61; C66 5.46 3.43 15.92; I67 3.85 5.00 14.40; H68 5.83 1.34 16.03; H69 5.09 1.85 14.53; H70 4.11 1.76 16.01; H71 6.36 3.84 15.47; H72 5.16 3.88 16.86", "the path's end": "Cu53 2.47 5.84 12.16; Cu55 5.08 1.47 12.21; Cu56 3.73 3.62 12.16; Cu57 5.06 5.84 12.17; Cu59 7.54 1.45 12.20; Cu60 6.31 3.62 12.17; C65 5.33 1.40 14.87; C66 6.32 2.12 13.93; I67 3.73 5.13 14.38; H68 5.38 0.32 14.75; H69 4.30 1.71 14.70; H70 5.57 1.64 15.91; H71 7.34 1.76 14.20; H72 6.35 3.19 14.21"}}, {"sort": "scission of one of its C–H bonds", "equation": "EtI → C₂H₄I* + H*, by C–H scission", "reacting_bonds": {"where_the_path's_search_began": "at a C bonded to one C, two H and one I, over one Cu atom", "bonds_to_break": ["C66–H72"], "pairs_that_the_search_drew_together": ["H72–Cu57", "C66–Cu57"]}, "outcome": "One saddle was found on the path. The product has a lower form, which a learned potential found and DFT relaxed, and the way to it wasn't calculated. The reaction energy is that form's.", "doubts": ["Some of these results are doubtful; see the notes after them."], "values": [{"quantity": "barrier, from the bound molecule to the highest saddle", "eV": {"r²SCAN+rVV10": 1.51, "optB88-vdW": 1.63, "rev-vdW-DF2": 1.55, "RPBE": 1.78}, "agreement": "The slab's 3 methods with dispersion span 0.12 eV, or 8% of r²SCAN+rVV10's value."}, {"quantity": "energy of the highest saddle, from the reactants apart", "eV": {"r²SCAN+rVV10": 0.65, "optB88-vdW": 0.93, "rev-vdW-DF2": 0.89, "RPBE": 1.97}, "agreement": "The slab's 3 methods with dispersion agree on the sign, and span 0.28 eV, or 43% of r²SCAN+rVV10's value. RPBE, without dispersion, has the same sign as r²SCAN+rVV10."}, {"quantity": "reaction energy with all the products on the surface, from the reactants apart", "eV": {"r²SCAN+rVV10": -0.34, "optB88-vdW": 0.09, "rev-vdW-DF2": 0.07, "RPBE": 1.22}, "agreement": "The slab's 3 methods with dispersion disagree on the sign, and span 0.43 eV, or 126% of r²SCAN+rVV10's value. RPBE, without dispersion, has the opposite sign to r²SCAN+rVV10."}], "states": [{"state": "the saddle", "is": "a saddle", "energy_eV": 0.65, "lengths_Å": {"C66–H72": 1.67, "H72–Cu57": 1.6, "C66–Cu57": 2.17}, "imaginary_wavenumber_per_cm": 1039, "bonded_neighbours_Å": {"Cu57": "H72 1.60, C66 2.17, 9 Cu at 2.51 to 2.61", "C66": "H71 1.09, C65 1.50, Cu57 2.17, I67 2.19", "H72": "Cu57 1.60"}, "bader_charges_e": {"Cu57": 0.17, "C66": -0.32, "H72": -0.09, "sum over the atoms from the gas": -0.21}, "work_function_eV": 4.14, "dipole_e_Å": 0.39, "other_bonds_since_the_reactants": "Cu61–I67 formed"}, {"state": "the settled product", "bonded_neighbours_Å": {"Cu57": "9 Cu at 2.49 to 2.60, I67 2.73", "C66": "H71 1.09, C65 1.51, Cu58 1.97, I67 2.29", "H72": "Cu55 1.73, Cu56 1.73, Cu60 1.73"}, "bader_charges_e": {"Cu57": 0.05, "C66": -0.3, "H72": -0.31}, "work_function_eV": 4.19, "dipole_e_Å": 0.37}], "notes_on_the_results": {"doubts": ["Another proposed path, which might be lower, came to nothing in DFT. It reacted in another way first."]}}], "rates": {"about": "Rates are by transition-state theory, from each named method's energies on r²SCAN+rVV10's structures, with a value for each temperature. The spread is the range of the methods' logarithms. rev-vdW-DF2 and optB88-vdW are close kin, so their agreement shows little. Gases are ideal, with their translation, rigid rotation, symmetry number and spin. Calculated vibrations are r²SCAN+rVV10's harmonic ones, of the whole molecule and of the surface's light atoms that it engages. A small imaginary one counts as real, and any under 50 cm⁻¹ is raised to that. Estimated vibrations come from a rule of ours, which turns a gas's rigid motions into soft vibrations and is fitted to calculated ones, so their prefactors are only typical ones. On 919 calculated states, most of them outside that fit, it misses the free energy's thermal part by 12% on average (about 13-fold in a rate at 280 °C), and by far more with bulky ligands, so it's shifted to match a like calculated state where there is one. Every site is taken to cover 0.2 nm², to match the calculated one, to ignore its neighbours and to trap each molecule that strikes it while it's empty. Desorption follows from that by detailed balance. “At once” marks a constant over kT/h, about 10¹³ s⁻¹, where this theory fails and no spread is given. A reaction's rate is how fast an unreacted site is converted for good, if that were its only reaction. A product can fall back until its by-product leaves, or until a further step uses it up, which is assumed to take a second. Only the time that a site spends unreacted is counted, so a rate can exceed that step's. An H atom that splits off an arriving molecule on a metal is assumed not to return. The rate includes the wait for a molecule, so it can't exceed the collisions, and methods that all reach that limit may still differ on the barrier. Tunnelling, other conformers and a weakly bound molecule's free gliding are left out, so the spread isn't the whole error. These are single steps on an ideal face, and not rates of growth.", "celsius": [150, 250, 350, 450], "gas_pressure_Pa": 10, "log10_collisions_with_a_site_per_second": [4.3, 4.3, 4.2, 4.2], "the_whole_molecule": {"vibrations": "calculated", "entropy_of_adsorption_J_per_mol_K_at_250_C_and_1_bar": -152, "desorption": {"log10_prefactor_per_second_at_250_C": 16.0, "arrhenius_activation_energy_eV_at_250_C": {"r²SCAN+rVV10": 0.78, "rev-vdW-DF2": 0.57, "optB88-vdW": 0.61}, "log10_rate_constant_per_second": {"r²SCAN+rVV10": [6.7, 8.5, 9.7, 10.5], "rev-vdW-DF2": [9.2, 10.5, 11.4, 12.0], "optB88-vdW": [8.7, 10.1, 11.1, 11.7], "spread": [2.5, 2.0, 1.7, 1.5]}}, "log10_share_of_sites_taken_if_it_did_not_react": {"r²SCAN+rVV10": [-2.4, -4.2, -5.4, -6.3], "rev-vdW-DF2": [-4.9, -6.2, -7.1, -7.8], "optB88-vdW": [-4.4, -5.9, -6.8, -7.5], "spread": [2.5, 2.0, 1.7, 1.5]}}, "reactions": [{"equation": "EtI → I* + C₂H₅*", "note": "By r²SCAN+rVV10 at 350 °C its product mostly falls back, so its rate rests on the assumed further step, and would be higher if that is quicker, as when its parts move apart on the metal or one of them desorbs.", "vibrations": "calculated", "over_its_transition_state_from_the_bound_molecule": {"log10_prefactor_per_second_at_250_C": 13.7, "arrhenius_activation_energy_eV_at_250_C": {"r²SCAN+rVV10": 0.22, "rev-vdW-DF2": 0.3, "optB88-vdW": 0.29}, "log10_rate_constant_per_second": {"r²SCAN+rVV10": [11.1, 11.6, 12.0, 12.2], "rev-vdW-DF2": [10.2, 10.9, 11.3, 11.7], "optB88-vdW": [10.3, 10.9, 11.4, 11.7], "spread": [0.9, 0.7, 0.7, 0.5]}}, "log10_reverse_rate_constant_per_second": {"r²SCAN+rVV10": [-0.8, 2.0, 3.9, 5.3], "rev-vdW-DF2": [2.4, 4.6, 6.1, 7.2], "optB88-vdW": [3.1, 5.2, 6.6, 7.6], "spread": [3.9, 3.2, 2.7, 2.3]}, "log10_rate_of_first_reaching_its_product_per_site_per_second": {"r²SCAN+rVV10": [4.3, 4.3, 4.2, 4.2], "rev-vdW-DF2": [4.3, 4.1, 3.9, 3.7], "optB88-vdW": [4.3, 4.2, 4.1, 3.9], "spread": [0.0, 0.2, 0.3, 0.5]}, "log10_rate_per_site_per_second_if_it_were_the_only_reaction": {"r²SCAN+rVV10": [4.3, 4.2, 2.6, 0.6], "rev-vdW-DF2": [2.9, 0.0, -1.9, -3.3], "optB88-vdW": [2.8, -0.1, -2.0, -3.4], "spread": [1.5, 4.3, 4.6, 4.0]}}, {"equation": "EtI → C₂H₄I* + H*, by C–H scission", "note": "By r²SCAN+rVV10 at 150 °C its H could return within a second, so its rate holds only if that H is carried off.", "vibrations": "calculated and estimated", "over_its_transition_state_from_the_bound_molecule": {"log10_prefactor_per_second_at_250_C": 13.7, "log10_rate_constant_per_second": {"r²SCAN+rVV10": [-3.2, 0.1, 2.3, 3.9], "rev-vdW-DF2": [-3.6, -0.3, 1.9, 3.6], "optB88-vdW": [-4.5, -1.0, 1.3, 3.1], "spread": [1.3, 1.1, 1.0, 0.8]}}, "log10_rate_per_site_per_second_if_it_were_the_only_reaction": {"r²SCAN+rVV10": [-5.5, -4.2, -3.2, -2.5], "rev-vdW-DF2": [-8.5, -6.6, -5.2, -4.2], "optB88-vdW": [-8.9, -6.9, -5.5, -4.4], "spread": [3.4, 2.7, 2.3, 1.9]}}]}, "run_times": ["placing of the adsorbate's starts, by geometry alone: 2 s on 4 vCPUs (Intel Xeon).", "relaxations with a learned potential, and not DFT, 2 runs (72 atoms): 2 to 18 s each on one shared H100.", "anneals by molecular dynamics, and relaxations with a learned potential, and not DFT, 3 runs (72 atoms): 33 to 62 s each on one shared H100.", "search for poses with the learned potential PET-MAD-S 1.6.0 and D3 (72 atoms): 918 s on 16 vCPUs (AMD EPYC).", "r²SCAN+rVV10 relaxation, with the learned potential PET-MAD choosing the steps, 9 runs (64 to 72 atoms): 83 to 174 s each on 16 vCPUs (AMD EPYC).", "r²SCAN+rVV10 single point, with a search for lower electronic states, 10 runs (64 to 72 atoms): 460 to 781 s each on 16 vCPUs (AMD EPYC).", "r²SCAN+rVV10 relaxation of a molecule in the DFT code, with the learned potential PET-MAD choosing the steps (8 atoms): 19 s on 8 vCPUs (AMD EPYC).", "r²SCAN+rVV10 single point of a molecule in the DFT code, with a search for lower electronic states (8 atoms): 19 s on 8 vCPUs (AMD EPYC).", "search for the step's paths with the learned potential PET-MAD and D3(BJ), 2 runs (72 atoms): 2,654 to 2,884 s each on 16 vCPUs (AMD EPYC).", "r²SCAN+rVV10 search for saddles and their ends in the DFT code, with the learned potential PET-MAD choosing the steps, 2 runs (72 atoms): 4,028 to 4,833 s each on 16 vCPUs (AMD EPYC).", "r²SCAN+rVV10 search for saddles and their ends in the DFT code, with the learned potential PET-MAD choosing the steps (72 atoms): 29,567 s on 32 vCPUs (AMD EPYC).", "r²SCAN+rVV10 single point, with a search for lower electronic states, 3 runs (72 atoms): 338 to 386 s each on 32 vCPUs (AMD EPYC).", "rev-vdW-DF2 single point of a molecule in the DFT code, with a search for lower electronic states (8 atoms): 13 s on 8 vCPUs (AMD EPYC).", "optB88-vdW single point of a molecule in the DFT code, with a search for lower electronic states (8 atoms): 13 s on 8 vCPUs (AMD EPYC).", "RPBE single point of a molecule in the DFT code, with a search for lower electronic states (8 atoms): 10 s on 8 vCPUs (AMD EPYC).", "rev-vdW-DF2 single point, with a search for lower electronic states, 3 runs (64 to 72 atoms): 218 to 585 s each on 16 vCPUs (AMD EPYC).", "optB88-vdW single point, with a search for lower electronic states, 3 runs (64 to 72 atoms): 267 to 419 s each on 16 vCPUs (AMD EPYC).", "RPBE single point, with a search for lower electronic states, 3 runs (64 to 72 atoms): 198 to 410 s each on 16 vCPUs (AMD EPYC, Intel Xeon).", "rev-vdW-DF2 single points on 3 structures in the DFT code, with a search for lower electronic states (72 atoms): 881 s on 32 vCPUs (AMD EPYC).", "optB88-vdW single points on 3 structures in the DFT code, with a search for lower electronic states (72 atoms): 680 s on 32 vCPUs (AMD EPYC).", "RPBE single points on 3 structures in the DFT code, with a search for lower electronic states (72 atoms): 1,333 s on 32 vCPUs (Intel Xeon).", "rev-vdW-DF2 single points on 3 structures in the DFT code, with a search for lower electronic states (72 atoms): 967 s on 16 vCPUs (AMD EPYC).", "optB88-vdW single points on 3 structures in the DFT code, with a search for lower electronic states (72 atoms): 1,265 s on 16 vCPUs (AMD EPYC).", "RPBE single points on 3 structures in the DFT code, with a search for lower electronic states (72 atoms): 801 s on 16 vCPUs (AMD EPYC).", "r²SCAN+rVV10 force constants by finite differences in the DFT code, 2 runs (72 atoms): 2,167 to 2,449 s each on 16 vCPUs (AMD EPYC).", "r²SCAN+rVV10 force constants by finite differences in the DFT code (8 atoms): 131 s on 8 vCPUs (AMD EPYC).", "r²SCAN+rVV10 force constants by finite differences in the DFT code (72 atoms): 4,598 s on 32 vCPUs (Intel Xeon)."]}